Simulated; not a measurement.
{"material": "amorphous Ga₀.₉La₀.₁O₁.₅ on 4H-SiC", "family": "amorphous insulators on GaN and silicon carbide", "design": {"channel": "4H-SiC", "host": "Ga", "guest": "La", "share": 0.1, "nitrogen": 0}, "what": "one cell of amorphous Ga₀.₉La₀.₁O₁.₅", "formula": "Ga43La5O72", "method": "Quenched from the melt with the learned potential PET-MAD, which also gave the vibrations, and relaxed with its cell in r²SCAN (our DFT code). The gap with vibrations is from one snapshot, so its difference from the gap at rest is noisy. A gap is at Γ. It passes over one filled level for every 20 anions, and up to as many empty ones that are spread over fewer than ten atoms. The optical permittivity is from r²SCAN in VASP.", "check_against_measurements": {"summary": "Barriers for holes were compared with 18 photoemission values from three groups, mostly of simple oxides on GaN. A change of insulator within one group's values was 0.63 eV off, against 1.03 eV for predicting no change, but among the metal oxides alone it was hardly better than predicting no change. Barriers for electrons failed the same check (1.6 eV off, no better than no change), and oxynitrides, the interface's own dipole and the other properties are unchecked.", "properties": {"barrier for holes": {"bar": "missed, with an error in a change of 0.63 eV, where 0.5 was allowed and predicting no change gives 1.03", "least_change_taken_as_resolved": "0.65 eV"}}, "failed": {"barrier for electrons": "an error in a change of 1.63 eV, against a bar of 0.50 and 1.60 for predicting no change"}}, "known_limit": "Against 12 measured cases on GaN and SiC, ten of this method's conduction edges were within about 0.8 eV, as often high as low. MgO's was about 3 eV too low, and that of an oxide of Al and Ti 1.5 eV too high. So a change in the barrier for electrons between insulators was no better than predicting none.", "caveats": ["By our own rule, a cell is partly crystallised if its cations' strongest Bragg peak is over half a perfect crystal's. Glassy ones have 0.15 to 0.4 of it, and some lie between.", "The hybrid's gaps of these glasses can miss those of real films by about 2 eV either way. Silica's is 9.9 eV against a measured 8.9 (Afanas'ev and Stesmans, 2000), and MgO's barriers on GaN are 2.3 eV for holes and 0.1 for electrons, against a measured 1.2 and 2.8 (Supardan and colleagues, 2019)."], "quench_ps": 13.8, "partly_crystallised": false, "density_g_cm3": 4.827, "optical_permittivity_zz": 3.284, "gap_ev": {"r2scan": 2.931, "hse06": 4.077, "dielectric_dependent_pbe0": 5.359, "dielectric_dependent_pbe0_with_vibrations": 5.068}, "cations": {"Ga": {"anions_around": 4.372, "median_bond_angstrom": 1.873}, "La": {"anions_around": 6.8, "median_bond_angstrom": 2.516}}, "largest_force_left_ev_angstrom": 0.026, "structure_from_learned_potential": {"lattice_angstrom": [[11.881, 0.0, 0.0], [0.0, 11.881, 0.0], [0.0, 0.0, 11.881]], "sites_fractional": [["O", 0.5324, 0.6135, 0.482], ["O", 0.9609, 0.1757, 0.5864], ["O", 0.6072, 0.7996, 0.7946], ["O", 0.8175, 0.9979, 0.7491], ["O", 0.698, 0.2504, 0.5994], ["Ga", 0.1613, 0.0795, 0.2936], ["Ga", 0.7555, 0.9282, 0.3865], ["O", 0.2551, 0.0989, 0.8401], ["O", 0.6194, 0.0217, 0.8821], ["La", 0.2552, 0.3219, 0.9232], ["O", 0.2158, 0.9784, 0.4033], ["O", 0.5801, 0.748, 0.1256], ["Ga", 0.1, 0.6821, 0.5171], ["O", 0.3458, 0.1686, 0.0437], ["Ga", 0.1628, 0.4243, 0.1883], ["O", 0.1432, 0.3463, 0.763], ["Ga", 0.6184, 0.5395, 0.5868], ["O", 0.9409, 0.5672, 0.0941], ["O", 0.8392, 0.6459, 0.7061], ["Ga", 0.1343, 0.9662, 0.5473], ["Ga", 0.8957, 0.5187, 0.6141], ["La", 0.7744, 0.6735, 0.121], ["Ga", 0.8209, 0.653, 0.4211], ["Ga", 0.9165, 0.6477, 0.8417], ["Ga", 0.9814, 0.1833, 0.9618], ["O", 0.9991, 0.9616, 0.4686], ["O", 0.1785, 0.5898, 0.2036], ["O", 0.5018, 0.2425, 0.2037], ["Ga", 0.6746, 0.1063, 0.5464], ["O", 0.4275, 0.2092, 0.6699], ["La", 0.5406, 0.0993, 0.0575], ["O", 0.7082, 0.634, 0.3141], ["O", 0.0966, 0.7609, 0.3732], ["Ga", 0.3134, 0.6476, 0.2637], ["O", 0.7823, 0.6635, 0.9195], ["Ga", 0.1624, 0.9757, 0.8057], ["La", 0.4349, 0.0228, 0.3923], ["O", 0.9585, 0.6182, 0.5016], ["O", 0.4665, 0.9881, 0.1982], ["O", 0.1456, 0.7674, 0.068], ["Ga", 0.5791, 0.8813, 0.2008], ["Ga", 0.225, 0.0639, 0.0149], ["Ga", 0.1657, 0.4602, 0.6552], ["Ga", 0.5813, 0.5561, 0.3397], ["O", 0.6769, 0.4047, 0.8631], ["Ga", 0.3501, 0.2361, 0.189], ["O", 0.2975, 0.3732, 0.1506], ["O", 0.8668, 0.0778, 0.0053], ["O", 0.611, 0.9052, 0.3509], ["O", 0.2772, 0.6505, 0.427], ["Ga", 0.035, 0.8408, 0.9873], ["O", 0.3884, 0.8392, 0.487], ["Ga", 0.5453, 0.488, 0.8543], ["Ga", 0.9979, 0.3044, 0.6943], ["Ga", 0.1608, 0.7029, 0.7855], ["O", 0.3119, 0.8061, 0.2616], ["O", 0.0268, 0.7579, 0.8526], ["O", 0.6861, 0.9685, 0.1209], ["O", 0.3288, 0.9249, 0.0035], ["O", 0.276, 0.0114, 0.6132], ["Ga", 0.9461, 0.1083, 0.4425], ["Ga", 0.5935, 0.9446, 0.7464], ["O", 0.1342, 0.617, 0.6595], ["Ga", 0.8396, 0.9658, 0.1194], ["O", 0.064, 0.982, 0.6892], ["O", 0.1795, 0.9998, 0.1589], ["O", 0.8291, 0.808, 0.4516], ["O", 0.306, 0.4477, 0.6005], ["O", 0.6176, 0.5012, 0.1377], ["O", 0.565, 0.165, 0.4451], ["Ga", 0.398, 0.6769, 0.5252], ["O", 0.4247, 0.3984, 0.8225], ["O", 0.5404, 0.4035, 0.5873], ["O", 0.8712, 0.9358, 0.2709], ["Ga", 0.7043, 0.6841, 0.7861], ["Ga", 0.3593, 0.0883, 0.723], ["O", 0.9981, 0.5219, 0.8512], ["O", 0.5159, 0.6025, 0.9483], ["Ga", 0.5956, 0.3095, 0.4782], ["O", 0.9146, 0.689, 0.2833], ["O", 0.7908, 0.0689, 0.448], ["O", 0.6038, 0.5753, 0.7336], ["O", 0.2511, 0.6302, 0.886], ["O", 0.6824, 0.2669, 0.0914], ["Ga", 0.2089, 0.6218, 0.0363], ["Ga", 0.9896, 0.4643, 0.9901], ["O", 0.4506, 0.5763, 0.2602], ["Ga", 0.9625, 0.8385, 0.3633], ["Ga", 0.756, 0.3183, 0.9708], ["Ga", 0.2601, 0.8646, 0.1281], ["Ga", 0.5009, 0.6096, 0.1062], ["O", 0.2945, 0.1603, 0.3068], ["O", 0.4336, 0.9492, 0.7497], ["O", 0.751, 0.2121, 0.854], ["Ga", 0.9403, 0.0712, 0.7016], ["Ga", 0.3334, 0.8614, 0.6428], ["O", 0.7594, 0.5352, 0.5234], ["O", 0.0281, 0.4231, 0.5908], ["Ga", 0.7309, 0.3132, 0.7375], ["O", 0.8986, 0.8388, 0.0553], ["O", 0.1232, 0.1969, 0.015], ["O", 0.1433, 0.4656, 0.0281], ["O", 0.3857, 0.7147, 0.6741], ["O", 0.9794, 0.1845, 0.805], ["Ga", 0.0149, 0.5836, 0.2359], ["Ga", 0.2445, 0.8214, 0.4045], ["O", 0.6117, 0.9828, 0.6007], ["O", 0.0309, 0.1506, 0.3247], ["O", 0.1796, 0.8143, 0.5634], ["Ga", 0.6028, 0.3571, 0.1924], ["O", 0.2376, 0.8414, 0.7824], ["O", 0.0924, 0.9786, 0.9435], ["Ga", 0.4083, 0.3604, 0.6695], ["Ga", 0.7687, 0.0601, 0.8787], ["La", 0.4145, 0.7697, 0.8847], ["O", 0.3507, 0.6658, 0.091], ["O", 0.0387, 0.435, 0.2713], ["O", 0.6144, 0.3988, 0.3509], ["O", 0.9113, 0.3278, 0.9946], ["O", 0.8593, 0.3884, 0.7066]]}, "structure_after_r2scan": {"lattice_angstrom": [[11.905, -0.149, 0.155], [-0.149, 11.908, 0.013], [0.155, 0.013, 11.758]], "sites_fractional": [["O", 0.5153, 0.603, 0.4904], ["O", 0.9651, 0.175, 0.5856], ["O", 0.6096, 0.8026, 0.7914], ["O", 0.8114, 1.0, 0.7489], ["O", 0.7039, 0.2551, 0.5954], ["Ga", 0.1656, 0.0788, 0.2955], ["Ga", 0.7584, 0.9256, 0.3889], ["O", 0.2602, 0.1003, 0.8434], ["O", 0.6149, 0.025, 0.8827], ["La", 0.2556, 0.3164, 0.9261], ["O", 0.2163, 0.983, 0.4077], ["O", 0.5779, 0.7484, 0.1294], ["Ga", 0.1059, 0.6785, 0.5083], ["O", 0.3472, 0.1665, 0.0451], ["Ga", 0.1523, 0.4182, 0.1853], ["O", 0.151, 0.3455, 0.7583], ["Ga", 0.6182, 0.5435, 0.586], ["O", 0.9381, 0.5697, 0.0868], ["O", 0.8409, 0.6458, 0.7047], ["Ga", 0.1308, 0.9631, 0.5505], ["Ga", 0.8993, 0.5187, 0.6125], ["La", 0.7711, 0.6756, 0.1226], ["Ga", 0.8205, 0.6524, 0.4211], ["Ga", 0.9152, 0.6477, 0.8413], ["Ga", 0.9826, 0.1847, 0.9614], ["O", 0.9994, 0.9633, 0.4684], ["O", 0.1721, 0.5822, 0.2086], ["O", 0.4987, 0.2524, 0.2001], ["Ga", 0.6812, 0.1117, 0.5392], ["O", 0.414, 0.2119, 0.6534], ["La", 0.543, 0.1024, 0.0621], ["O", 0.6994, 0.6433, 0.3216], ["O", 0.0996, 0.7676, 0.3689], ["Ga", 0.3061, 0.6434, 0.2678], ["O", 0.7793, 0.6646, 0.9192], ["Ga", 0.1668, 0.9768, 0.7983], ["La", 0.4374, 0.0312, 0.3966], ["O", 0.9621, 0.6163, 0.4988], ["O", 0.4683, 0.9877, 0.2017], ["O", 0.1444, 0.7642, 0.0718], ["Ga", 0.5796, 0.8821, 0.2044], ["Ga", 0.2276, 0.0586, 0.0135], ["Ga", 0.1661, 0.466, 0.6606], ["Ga", 0.5713, 0.5622, 0.3442], ["O", 0.6781, 0.405, 0.8621], ["Ga", 0.3484, 0.2395, 0.1888], ["O", 0.2872, 0.3694, 0.1469], ["O", 0.8673, 0.0782, 0.0039], ["O", 0.6144, 0.9091, 0.3532], ["O", 0.2648, 0.6425, 0.4367], ["Ga", 0.0385, 0.8381, 0.9888], ["O", 0.387, 0.8593, 0.4846], ["Ga", 0.5485, 0.4881, 0.8568], ["Ga", 0.0021, 0.3028, 0.6883], ["Ga", 0.1616, 0.7045, 0.7849], ["O", 0.3119, 0.8005, 0.2637], ["O", 0.0278, 0.7563, 0.8535], ["O", 0.6884, 0.9677, 0.1188], ["O", 0.3322, 0.9208, 0.0039], ["O", 0.2654, 0.0086, 0.6282], ["Ga", 0.9512, 0.1091, 0.4402], ["Ga", 0.5973, 0.9476, 0.7439], ["O", 0.1394, 0.6185, 0.6572], ["Ga", 0.8414, 0.9646, 0.1183], ["O", 0.0564, 0.976, 0.6937], ["O", 0.1834, 0.9959, 0.1615], ["O", 0.8313, 0.8068, 0.4536], ["O", 0.3177, 0.4686, 0.6085], ["O", 0.6162, 0.5075, 0.1356], ["O", 0.577, 0.1709, 0.4377], ["Ga", 0.3686, 0.6157, 0.553], ["O", 0.4284, 0.3937, 0.824], ["O", 0.5462, 0.4019, 0.5924], ["O", 0.8742, 0.9315, 0.2693], ["Ga", 0.7055, 0.6885, 0.7851], ["Ga", 0.3633, 0.0865, 0.7219], ["O", 0.9977, 0.5236, 0.843], ["O", 0.5109, 0.6014, 0.9488], ["Ga", 0.6042, 0.3144, 0.4775], ["O", 0.9128, 0.6829, 0.2835], ["O", 0.7973, 0.0694, 0.4435], ["O", 0.6038, 0.5785, 0.7345], ["O", 0.2488, 0.6316, 0.8854], ["O", 0.6866, 0.2728, 0.0946], ["Ga", 0.2067, 0.6204, 0.0376], ["Ga", 0.9901, 0.4662, 0.984], ["O", 0.4426, 0.5733, 0.2634], ["Ga", 0.966, 0.8401, 0.3639], ["Ga", 0.759, 0.3206, 0.9688], ["Ga", 0.2611, 0.8613, 0.1312], ["Ga", 0.4971, 0.6108, 0.1079], ["O", 0.2969, 0.1633, 0.3105], ["O", 0.4367, 0.9492, 0.7432], ["O", 0.7519, 0.2135, 0.853], ["Ga", 0.9398, 0.07, 0.7029], ["Ga", 0.3359, 0.857, 0.6368], ["O", 0.7601, 0.5349, 0.5235], ["O", 0.0372, 0.4233, 0.5862], ["Ga", 0.7337, 0.3147, 0.7358], ["O", 0.8991, 0.838, 0.0541], ["O", 0.1222, 0.1939, 0.0172], ["O", 0.1406, 0.4645, 0.0246], ["O", 0.3775, 0.7096, 0.6747], ["O", 0.9821, 0.1854, 0.8032], ["Ga", 0.0065, 0.5762, 0.2314], ["Ga", 0.2508, 0.8278, 0.4084], ["O", 0.6142, 0.9905, 0.5977], ["O", 0.0375, 0.153, 0.3209], ["O", 0.177, 0.8136, 0.5634], ["Ga", 0.6053, 0.3638, 0.1929], ["O", 0.2401, 0.8415, 0.7831], ["O", 0.0991, 0.9752, 0.9428], ["Ga", 0.4125, 0.3616, 0.6707], ["Ga", 0.7656, 0.0619, 0.8815], ["La", 0.4127, 0.77, 0.8832], ["O", 0.347, 0.6627, 0.0933], ["O", 0.0215, 0.4259, 0.2604], ["O", 0.613, 0.4067, 0.3507], ["O", 0.9138, 0.3283, 0.9901], ["O", 0.8652, 0.3878, 0.703]]}, "run_times": ["r²SCAN and HSE06 on the channel's crystal in our DFT code (8 atoms): 8 s on 16 vCPUs (Intel Xeon).", "melt, quench and vibrations of the glass with PET-MAD, 6 runs (120 atoms): 1,755 to 3,401 s each on 4 vCPUs (AMD EPYC, Intel Xeon).", "r²SCAN relaxation of the glass in our DFT code, 6 runs (120 atoms): 153 to 1,069 s each on 16 vCPUs (AMD EPYC, Intel Xeon).", "levels of the glass in our DFT code, once with HSE06 and twice with dielectric-dependent PBE0, 6 runs (120 atoms): 466 to 1,657 s each on 16 vCPUs (AMD EPYC, Intel Xeon).", "melt and quench of the insulator on the channel with PET-MAD, 10 runs (290 atoms): 1,065 to 2,016 s each on 16 vCPUs (AMD EPYC).", "r²SCAN relaxation of the stack in our DFT code, 10 runs (386 atoms): 234 to 537 s each on 16 vCPUs (Intel Xeon)."]}